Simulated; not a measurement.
{"formula": "MgTiNi2Sb2", "space_group": "I-42d", "property": "refractive index and optical absorption", "method": {"name": "r²SCAN by independent particles, moved to HSE06's gap, without excitons, local fields, phonons or spin–orbit coupling", "program": "dft", "known_error": "In our tests on 54 crystals with direct gaps over 1.2 eV, it missed the refractive index measured below the gap by 3% on average, while Abbe numbers were about a quarter too high, and absorption near the edge was often only half the measured."}, "notes": ["If p, d or f levels of Sb form a band edge, spin–orbit coupling mixes them, which can brighten a weak or forbidden transition, though not one that parity forbids.", "The onsets share the error of HSE06's gap. In our tests on eight compounds of Cr, Fe, Co or Ni without moments, HSE06's gap was always wider than the measured one, by 0.5 to 2.3 eV, about as much as it lay above plain r²SCAN's."], "caution": "The crystal's structure or ground state is in some doubt; see the notes after the results.", "structure": {"cell": {"a": 5.952, "c": 11.931}, "sites": [["Mg", "4a", 0, 0, 0], ["Ti", "4b", 0, 0, 0.5], ["Ni", "8d", 0.2689, 0.25, 0.125], ["Sb", "8c", 0, 0, 0.2468]], "relaxed_in": "r²SCAN", "starting_structure": "a calculated one from the Open Quantum Materials Database"}, "values": {"refractive_index_at_long_wavelengths": 4.45, "electronic_permittivity": 19.8, "refractive_index_at_589_nm": 4.47, "refractive_index_at_589_nm_by_polarisation": {"across c": 4.69, "along c": 4.0}, "birefringence_at_long_wavelengths": 0.027, "birefringence_at_589_nm": 0.691, "abbe_number": null, "onset_of_direct_absorption_at_1_per_μm_eV": 1.08, "onset_above_band_gap_eV": 0.54, "onset_of_direct_absorption_at_10_per_μm_eV": 1.29, "direct_absorption_at_589_nm_per_μm": 46, "efficiency_of_an_ideal_solar_cell_0.5_μm_thick_by_direct_absorption_percent": 11.1}, "ground_state": {"method": "r²SCAN", "program": "dft", "energy_above_hull_meV_per_atom": 0, "magnetic_order": "none"}, "notes_on_the_results": {"notes": ["Every transition is moved up by 0.10 eV, which makes the least direct gap 0.54 eV, as in HSE06. That is also its band gap.", "The transition across r²SCAN's least direct gap, at Γ, is forbidden or nearly so: its Kane energy 2|p|²/m is under 0.01 eV. The first transition at that point whose mean Kane energy is 1 eV or more lies 1.44 eV higher.", "Direct absorption that is under 1 per μm, but can still matter in a thick piece, begins at the least direct gap of 0.54 eV.", "The polarisations' onsets lie close together: their spread, from where one reaches 1 per μm to where all do, is 0.02 eV.", "Up to 8 eV, the mean ε₂, smoothed, has peaks of 21 at 1.8 eV and 16 at 4.5 eV.", "Light of 589 nm lies above the direct gap, so the index there is the real part of a complex one, which we haven't tested and which can change fast with the wavelength. The mean index doesn't rise from 656 nm to 486, where it is 4.55 and 4.00, so it has no Abbe number.", "Sunlight (AM1.5G) offers 65.4 mA/cm² above the band gap of 0.54 eV, of which a film 500 nm thick on a mirror, with no reflection at its front, absorbs 45.1. With only the radiative loss of a perfect absorber with that gap, a film's efficiency would be 11.1%.", "The remaining notes are on the crystal's structure and ground state.", "Without spin–orbit coupling, a narrow gap in r²SCAN of a compound of Sb, Te, Hg or Tl can be too wide as well as too narrow."]}, "run_times": {"this_property": ["HSE06 single point with band energies (12 atoms, 75 k-points, bands at 5 k-points): 68 s on 16 vCPUs (AMD EPYC).", "r²SCAN single point with independent-particle optics, 2 runs (12 atoms, 147 k-points): 35 s (1 k-point for the optics, 45 empty bands) and 9.5 min (73 empty bands) on 4 vCPUs (AMD EPYC).", "Together these used 58 vCPU-minutes."]}}